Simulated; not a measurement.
{"formula": "La8RuRh5", "space_group": "I-4", "property": "Bader charges", "method": {"name": "r²SCAN, with Bader's analysis of the density", "program": "our DFT code", "known_error": "In our tests on over 100 crystals, our DFT code's and VASP's mean charges of an element differed by 0.01 e in the median, and by about 0.3 e at most, in perchlorates, where our DFT code's match a calculation with all the electrons."}, "notes": ["A Bader charge is not an oxidation state: in a salt it's usually smaller, and in an alloy it also counts how the atoms share the space.", "Our own script averages the atoms' charges, and gives any maximum of the density on a bond between two like atoms of a non-metal or metalloid to those atoms.", "Electrons between the atoms, as in an electride, count as an atom's unless the density has a maximum there."], "structure": {"cell": {"a": 8.95, "c": 9.032}, "sites": [["La", "8g", 0.0517, 0.2993, 0.9295], ["La", "8g", 0.0533, 0.1958, 0.321], ["Ru", "2a", 0, 0, 0], ["Rh", "2c", 0, 0.5, 0.25], ["Rh", "8g", 0.1209, 0.2478, 0.6235]], "relaxed_in": "r²SCAN", "starting_structure": "a calculated one from the Alexandria database"}, "values": {"mean_charges_e": {"La": 1.22, "Ru": -1.69, "Rh": -1.61}, "mean_basin_volumes_Å3": {"La": 23.4, "Ru": 29.2, "Rh": 29.1}}, "ground_state": {"method": "r²SCAN", "program": "our DFT code", "energy_above_hull_meV_per_atom": 22, "magnetic_order": "none"}, "run_times": {"this_property": ["Our DFT code, r²SCAN single point with Bader charges (14 atoms, 256 k-points): 24 s on 16 vCPUs (AMD EPYC)."]}}